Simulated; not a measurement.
{"formula": "BaSr3Ti4O12", "space_group": "P4/mmm", "property": "surface energy and band edges", "of": {"face": "(0 0 1)", "terminations": ["BaO, with TiO2 at 2.04 Å beneath it as cut", "TiO2, with SrO at 1.92 Å, TiO2 at 3.87 Å, SrO at 5.82 Å, TiO2 at 7.76 Å and SrO at 9.71 Å beneath it as cut"]}, "method": {"name": "r²SCAN on a slab, with HSE06 for the band edges that are marked so", "program": "dft", "known_error": "In our tests on ten faces, ionisation energies were on average 0.4 eV off in HSE06 and 0.8 in r²SCAN, and up to 1.1 and 1.7 too low (MgO), and seven faces' affinities 0.3 and 0.4 eV off on average, and up to 0.9 and 1.2; the surface energy is untested."}, "notes": ["The band edges are the crystal's own, and leave out the face's states in the gap, which either side may hold.", "The cut breaks 25.9 Ba–O (2.84 Å) and 6.5 Ti–O (2.02 Å) bonds per nm², for the two new faces together.", "The slab's two sides differ, so its energy and stress are their means, and any pair of numbers is in the order of the terminations.", "The slab is bare and stoichiometric. A learned potential (PET-OMat) chose its cut and starting positions, from which r²SCAN relaxed it, with its middle held. A reconstruction may have been missed.", "The remaining notes are on the crystal's structure and ground state.", "The gap in r²SCAN is typically 20 to 30% too narrow, by our tests."], "values": {"mean_surface_energy_J_per_m2": 1.09, "ionisation_energy_eV": [3.0, 6.52], "electron_affinity_eV": [0.78, 4.3], "ionisation_energy_hse06_eV": [3.66, 7.15], "electron_affinity_hse06_eV": [0.38, 3.86], "filled_surface_states_above_valence_top_eV": 0.96, "mean_tensile_surface_stress_averaged_over_directions_N_per_m": 2.4, "outer_atoms_move_out_from_slab_middle_A": [{"Ba": -0.08, "O": -0.05}, {"O": 0.01, "Ti": -0.1}]}, "structure": {"cell": {"a": 3.929, "c": 15.716}, "sites": [["Ba", "1a", 0, 0, 0], ["Sr", "1b", 0, 0, 0.5], ["Sr", "2g", 0, 0, 0.2524], ["Ti", "2h", 0.5, 0.5, 0.1288], ["Ti", "2h", 0.5, 0.5, 0.3762], ["O", "1c", 0.5, 0.5, 0], ["O", "1d", 0.5, 0.5, 0.5], ["O", "2h", 0.5, 0.5, 0.2522], ["O", "4i", 0, 0.5, 0.1305], ["O", "4i", 0, 0.5, 0.3762]], "relaxed_in": "r²SCAN", "starting_structure": "a calculated one from the Materials Project", "slab": {"atoms": 40, "thickness_A": 31.4, "surface_cell": {"a": 3.93, "b": 3.93, "gamma": 90.0}}}, "ground_state": {"method": "r²SCAN", "program": "dft", "energy_above_hull_meV_per_atom": 4, "magnetic_order": "none"}, "run_times": {"this_property": ["The learned potential PET-OMat, first guess at the structure, which DFT may not use (20 atoms): 9 s on 4 vCPUs (AMD EPYC).", "The learned potential PET-OMat, screening and relaxations of candidate slabs, 3 runs (at most 128 atoms): from 60 s (1 face) to 7.8 min (14 faces) on 16 vCPUs, summing to 11 min.", "r²SCAN single point, 9 runs: from 9 s (20 atoms, 16 k-points, cell with vacuum) to 40 s (40 atoms, 36 k-points, cell with vacuum) on 4 vCPUs (AMD EPYC), summing to 3.6 min.", "r²SCAN single point, 15 runs: from 16 s (60 atoms, 4 k-points, cell with vacuum) to 5.8 min (100 atoms, 56 k-points, cell with vacuum) on 16 vCPUs (AMD EPYC), summing to 23 min.", "r²SCAN relaxation in a fixed cell (20 atoms, 25 k-points, cell with vacuum, 5 steps): 19 s on 4 vCPUs (AMD EPYC).", "r²SCAN relaxation in a fixed cell, 9 runs (cell with vacuum): from 14 s (40 atoms, 25 k-points, 6 steps) to 6.4 min (200 atoms, 3 k-points, 9 steps) on 16 vCPUs, summing to 18 min.", "r²SCAN single point with band energies, 5 runs (cell with vacuum): from 29 s (40 atoms, 36 k-points, bands at 23 k-points) to 9.1 min (200 atoms, 6 k-points, bands at 14 k-points) on 16 vCPUs (AMD EPYC), summing to 24 min.", "r²SCAN single point with band energies (20 atoms, 36 k-points, bands at 1 k-point): 8 s on 4 vCPUs (AMD EPYC).", "HSE06 single point with band energies (20 atoms, 36 k-points, bands at 1 k-point): 22 s on 16 vCPUs (AMD EPYC).", "HSE06 single point, 3 runs (cell with vacuum): from 53 s (20 atoms, 16 k-points) to 17 min (60 atoms, 4 k-points) on 16 vCPUs (AMD EPYC), summing to 29 min.", "HSE06 single point, 2 runs (120 atoms, 2 k-points, cell with vacuum): 54 to 58 min each on 32 vCPUs (Intel Xeon).", "Together these used 88 vCPU-hours.", "These runs were for 5 cuts of its faces together."]}}